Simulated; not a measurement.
{"film": "amorphous Ga–Zn oxide (Ga:Zn = 1:1)", "defect": "an oxygen vacancy", "series": "Oxygen vacancies in amorphous Ga–Zn oxide (Ga:Zn = 1:1), from site to site", "method": "Plane-wave PAW DFT in our DFT code, at the one k-point (¼, ¼, ¼) and at the film's own fixed lattice. r²SCAN found the structures, with the middle of a smooth cutoff at 330 eV in the searches and then at 540 eV. HSE06, DD-PBE0 and HISS are single points at those structures, at 510 eV. DD-PBE0 has 1/ε∞ = 0.306 of exact exchange, by the film's calculated ε∞, and HISS is a double range-separated hybrid. An even number of electrons was relaxed without spin, and then tested for a lower magnetic state in r²SCAN, but in the hybrids only at saddles with a narrow gap. \"HSE06, relaxed\" is no single point, but has each structure converged again in HSE06. At each charge DFT relaxed starting structures about the site, and for a full shell that stayed there a learned potential proposed more. The lowest form at the site was taken, which needn't be the lowest in the cell. Where hops were searched, it then settled, step by step, into any lower minimum that it reaches with its electrons kept, either over less than 0.2 eV or, if that minimum is no hop away, by a way no higher than its lowest hop. Values are for the settled form unless they say otherwise. A vacancy lies at that O site of the perfect film which is left over when all O are matched to those by the least movement, so it can move while trapped electrons stay on some of the same metals. An ionised one often settles at another site, and its main level then includes that move. Annealing, which wasn't done, would let an ionised one find lower sites and the glass close up further about it, and so raise its levels. A formation energy has the Fermi level at the conduction edge, counts O from ½O₂ and H from ½H₂ at rest, and has Kumagai and Oba's correction for a charge's images. A level (q/q′) is the Fermi level at which those charges tie. Levels are counted from the same method's conduction edge in the perfect cell, with its atoms at rest, so a negative one is in the gap and a positive one in the band. That edge is at Γ, from a 2×2×2 mesh. Electrons that spread over more than a quarter of the atoms are the band's, and give no value. Atoms' shares and charges, lengths and harmonic wavenumbers are r²SCAN's. A free energy adds the ideal gas and three modes for each atom that comes or goes, and no other change in the film's vibrations or edges. To see whether the glass itself had relaxed, each full shell's form was undone, with any missing O put back in the best of up to 25 holes. A form one hop away wasn't, and may include such a gain. It's the end of one of the lowest few hops, and others may end lower. In, Ga and Zn count as bonded to O within 2.65, 2.35 and 2.5 Å, and to H within 2.45, 2.2 and 2.25. A bond to O is broken or made if it passes that by 0.15 Å on both sides. Coordinates are in Å from the O, the vacant site, the H or the middle of two H.", "film's_making": "The film is modelled by 8 cubic, periodic and stoichiometric cells of 162 atoms, with no surface and no hydrogen of their own. A learned potential cooled each from a melt, at 10 K/ps from 1,900 to 700 K, at no pressure. r²SCAN relaxed the cells to zero pressure, though a cube keeps a shear stress of about 1 GPa, and aged them: it put a vacancy (neutral, and +2) or a proton at each O, or a hydride beside each metal atom, relaxed, undid that and relaxed again, and kept any form that was over 0.04 eV lower with no O–O or metal–metal bond. A wider search can still find lower ones. A sputtered or ALD film isn't made so, and its structure may differ.", "known_errors": "At 34 sites r²SCAN's search was repeated with twice the effort and another seed. Of their 60 forms, 49 kept their energy within 0.05 eV. Seven came out lower, by up to 0.4 eV (about 30% of r²SCAN's gap), and four higher, by up to 0.75. Forms in five compositions were relaxed again in cells eight times as large, in r²SCAN at the lower cutoff and with no new search. Some bare vacancies then gave their electrons to the band, and fell by 0.4 to 1.5 eV (30% of r²SCAN's gap or more), so the small cell can hold forms that a film wouldn't. They were all three neutral ones whose filled level lay within 0.3 eV of the conduction edge, three of 13 from there to 0.7, and seven of nine at +1 within 0.6, but none of 13 deeper forms. With electrons kept at the defect, 39 levels moved by 0.05 eV (root mean square; 4% of that gap), and 81 formation energies by 0.06, but 20 others, in which more than five atoms move over 0.5 Å, by 0.18 (15%). At the same structures, 16 r²SCAN levels differed in VASP by 0.04 eV, and 40 formation energies by 0.07 (root mean squares; 3 and 5% of the gap). From each method's conduction edge, 29 levels lay on average 0.57 eV higher in r²SCAN than in the RPA with G₀W₀'s edge, and 0.40 higher in HSE06 (19 and 14% of G₀W₀'s gap). DD-PBE0's and HISS's differed from the RPA's by 2 and 5% of it (root mean squares), though their gaps are 17% wider. Where the ionised vacancy barely stays at its site, how far it settles depends on the search. ", "lab_check": "We found no measured thermodynamic level or formation energy of this defect in an amorphous film, so those and their trends with composition are unchecked. In crystalline ZnO, each method makes the vacancy deep, with no stable +1 charge, as is observed. Its filled level's depth there was 32% (1.0 eV) less than its absorption peak's energy in HSE06, which misses our bar of 0.8 eV, and 9 to 11% less in DD-PBE0 and HISS. With no bar set, 53 neutral vacancies' filled levels in amorphous InGaZnO₄ were compared with the mean optical depths of states in two sorts of transistor, which were put down to vacancies only by comparison with DFT. On average HSE06's were 17 and 31% too shallow, DD-PBE0's 36 and 13% too deep, and HISS's within 15%. HSE06's gap of amorphous InGaZnO₄ is 21% under measured ones, and DD-PBE0's and HISS's are 8 to 9% over.", "cell": {"atoms": "Ga36 Zn36 O90", "side_Å": 12.64, "film's_density_g/cm³": 5.17}, "site": "cell 4, site 82 (Ga2Zn), an O that was chosen at random, apart from its cell's others", "that_O_in_the_perfect_film": {"its_metals_(and_how_many_O_each_has)": "Ga at 1.82 Å (4 O), Ga at 1.84 Å (4 O), Zn at 1.93 Å (4 O)", "Bader_charge_e": -1.32, "electron's_potential_energy_over_the_mean_at_O_eV": -0.01, "atoms_within_3.5_Å_xyz": "O 0.00 0.00 0.00; Ga 0.29 -1.31 1.23; Ga 0.70 1.69 0.19; Zn -1.33 -0.32 -1.36; O 0.38 -0.29 2.75; O 1.46 -1.52 -1.88; O -0.17 2.42 1.62; O -0.07 2.66 -1.20; O -1.63 -2.15 -1.23; O 2.51 1.76 0.30; O -0.52 0.39 -3.01; O -2.78 1.01 -0.98; Ga 1.26 -0.01 -2.85; O 1.83 -2.34 0.96; O -1.04 -2.49 1.80"}, "cell's_gap_eV": {"r²SCAN": 1.6, "HSE06": 2.83, "DD-PBE0": 4.1, "HISS": 3.76, "HSE06, relaxed": 2.86}, "calculated_static_permittivity_in_the_correction": 10.8, "charges": [{"charge": "+2", "starting_structures": "28, of which 2 went to another place or bonding", "film's_change": {"furthest_move": "Zn by 1.45 Å", "move_over_0.5_Å": "5 Zn, 5 O and 2 Ga", "bonds_broken": "1 Ga–O and 5 Zn–O", "bonds_made": "3 Ga–O and 4 Zn–O"}, "atoms_within_3.5_Å_xyz": "Zn -0.86 0.25 -1.24; O -0.84 -1.40 -0.39; Ga 0.12 -1.73 1.11; O 1.51 -1.14 -1.73; O -0.08 -0.57 2.55; O -0.26 2.14 1.57; O -0.07 2.39 -1.24; Ga 0.93 2.72 0.32; O -2.70 1.10 -0.95; Zn -0.02 -2.43 -1.94; O -0.44 0.46 -3.10; O 2.55 1.95 0.18; O 1.77 -2.59 0.97; Ga 1.37 0.09 -3.02; Ga 0.39 1.13 3.15", "formation_energy_eV": {"r²SCAN": 3.6, "HSE06": 3.99, "DD-PBE0": 5.1, "HISS": 5.02, "HSE06, relaxed": 4.03}, "of_which_the_images'_correction_in_r²SCAN_eV": 0.49}, {"charge": "+1", "starting_structures": "4, of which 2 gave electrons to the conduction band", "trapped_electrons": {"of_the_highest_filled_level": "Ga with 3 O has 25% (and gains 0.47 e), Zn with 3 O has 16% (and gains 0.21 e)", "closest_of_those_metals": "Ga–Zn at 2.74 Å, against 3.21 in the perfect film"}, "film's_change": {"furthest_move": "Ga by 1.14 Å", "move_over_0.5_Å": "1 Ga, 1 Zn and 2 O", "bonds_broken": "2 Zn–O", "bonds_made": "1 Ga–O and 1 Zn–O"}, "trapped_electrons'_Kohn–Sham_level_eV": {"r²SCAN": -1.14, "HSE06": -1.88, "DD-PBE0": -3.03, "HISS": -2.57, "HSE06, relaxed": -1.81}, "formation_energy_eV": {"r²SCAN": 4.28, "HSE06": 4.47, "DD-PBE0": 5.09, "HISS": 5.17, "HSE06, relaxed": 4.49}, "of_which_the_images'_correction_in_r²SCAN_eV": 0.14}, {"charge": "0", "starting_structures": "32, of which 8 gave electrons to the conduction band", "trapped_electrons": {"of_the_highest_filled_level": "Ga with 3 O has 22% (and gains 0.74 e), Zn with 3 O has 20% (and gains 0.45 e)", "closest_of_those_metals": "Ga–Zn at 2.40 Å, against 3.21 in the perfect film"}, "film's_change": {"furthest_move": "Ga by 1.16 Å", "move_over_0.5_Å": "1 Ga, 2 Zn and 2 O", "bonds_broken": "2 Zn–O", "bonds_made": "1 Ga–O and 1 Zn–O"}, "atoms_within_3.5_Å_xyz": "Zn -1.03 -0.36 -0.85; Ga 0.10 -1.32 1.04; O 1.44 -1.35 -1.74; O 0.43 -0.43 2.62; O -0.27 2.29 1.60; O -0.56 0.38 -2.73; O 0.02 2.67 -1.27; Ga 0.91 2.82 0.32; O -2.69 0.98 -0.90; Ga 1.25 0.08 -2.82; O -1.90 -1.96 -1.57; O 1.72 -2.49 0.96; O 2.54 2.04 0.30; Ga 0.37 1.31 3.11; Zn -0.04 -2.60 -2.19; Ga -1.79 2.55 -1.46; O -1.03 -2.67 1.92", "trapped_electrons'_Kohn–Sham_level_eV": {"r²SCAN": -0.99, "HSE06": -1.73, "DD-PBE0": -2.85, "HISS": -2.34, "HSE06, relaxed": -1.74}, "formation_energy_eV": {"r²SCAN": 3.56, "HSE06": 3.42, "DD-PBE0": 3.51, "HISS": 3.74, "HSE06, relaxed": 3.42}, "a_lower_form_one_hop_away": {"hop": "the vacancy moves", "barrier_in_r²SCAN_eV": 1.98, "formation_energy_eV": {"r²SCAN": 3.48, "HSE06": 3.32, "DD-PBE0": 3.42, "HISS": 3.64, "HSE06, relaxed": 3.32}}}], "level_(+2/0)_from_the_conduction_edge_eV": {"r²SCAN": -0.02, "HSE06": -0.28, "DD-PBE0": -0.79, "HISS": -0.64, "HSE06, relaxed": -0.31}, "that_level_with_the_lower_forms_one_hop_away_eV": {"r²SCAN": -0.06, "HSE06": -0.34, "DD-PBE0": -0.84, "HISS": -0.69, "HSE06, relaxed": -0.36}, "stable_charge_at_the_conduction_edge,_before_any_hop": {"r²SCAN": "0", "HSE06": "0", "DD-PBE0": "0", "HISS": "0", "HSE06, relaxed": "0"}, "those_methods_agree_on_it": true, "levels_with_every_charge_at_the_chosen_site_eV": {"(+2/+1)": {"r²SCAN": 0.68, "HSE06": 0.48, "DD-PBE0": -0.01, "HISS": 0.15, "HSE06, relaxed": 0.46}, "(+1/0)": {"r²SCAN": -0.73, "HSE06": -1.05, "DD-PBE0": -1.57, "HISS": -1.43, "HSE06, relaxed": -1.07}}, "correlation_energy_U_there,_the_second_electron's_level_less_the_first's_eV": {"r²SCAN": -1.41, "HSE06": -1.52, "DD-PBE0": -1.56, "HISS": -1.58, "HSE06, relaxed": -1.52}, "notes": ["At charge +2, the film doesn't go back once the defect is undone, but in r²SCAN stays 0.71 eV over where it began."], "note_on_the_runs": "A run of rough relaxations has up to four, with the time of all and the steps of the longest.", "run_times": ["rough r²SCAN relaxations of a search, in our DFT code, 42 runs (161 to 162 atoms): 85 to 2,303 s each on 4 vCPUs (AMD EPYC, Intel Xeon).", "relaxations with a learned potential, and not DFT, 2 runs (161 atoms): 4 to 5 s each on one shared H100.", "r²SCAN relaxation and single point, in our DFT code, 4 runs (161 to 162 atoms): 148 to 487 s each on 8 vCPUs (AMD EPYC, Intel Xeon).", "single points in HSE06, DD-PBE0, HISS, with the search for lower states, in our DFT code, 3 runs (161 atoms): 735 to 5,063 s each on 16 vCPUs (AMD EPYC).", "HSE06 relaxation and single point, in our DFT code, 3 runs (161 atoms): 347 to 1,926 s each on 16 vCPUs (AMD EPYC).", "the molecule O₂ in each method, in our DFT code (2 atoms): 79 s on one H200.", "r²SCAN force constants by finite differences, in our DFT code (162 atoms): 178 s on 8 vCPUs (AMD EPYC).", "rough r²SCAN relaxations of a search, in our DFT code (162 atoms): 8 s on one H200.", "r²SCAN relaxation and single point, in our DFT code (162 atoms): 13 s on one H200.", "single points in HSE06, DD-PBE0, HISS, with the search for lower states, in our DFT code (162 atoms): 40 s on one H200.", "HSE06 relaxation and single point, in our DFT code (162 atoms): 18 s on one H200.", "single points in r²SCAN, HSE06, DD-PBE0, HISS, with the search for lower states, in our DFT code (162 atoms): 104 s on one H200.", "single points in HSE06, with the search for lower states, in our DFT code (162 atoms): 31 s on one H200."]}